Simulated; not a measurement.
{"material": "amorphous La₄₃Zr₃₈Hf₁₉ oxide", "family": "amorphous high-κ oxides", "design": {"base": "La", "second": "Zr", "second_percent": 38, "third": "Hf", "third_percent": 19, "fourth": null, "fourth_percent": 0, "nitrogen": 0}, "nominal_atomic_percent": {"Hf": 6.82, "La": 15.44, "O": 64.09, "Zr": 13.64}, "method": "One cell of this glass, which learned potentials quenched from the melt and DFT then relaxed. One cell's values scatter about the glass's. Springs kept the hot anions from pairing. So fast a quench leaves more disorder than a real glass has, and the composition may really crystallise or unmix. VASP then calculated the cells in r²SCAN+rVV10 at one k-point, without spin. A cell counts as relaxed if no force is over 0.15 eV/Å. A learned potential proposes how the ions follow a strain or a field, and directions in which it slides are pinned. That can leave one cell's modulus a fifth too high. The moduli are Voigt's averages, an upper bound. Neighbours are counted within 1.32 times the cation's usual distance to its three nearest anions, and their means are over the cations. The mean bond length averages each kind of bond's median. The formation energy is from the elements' crystals and molecules, whose runs had their own cutoff and k-meshes, with no correction. The electrons' responses are plain r²SCAN's. The spectrum is of independent electrons on a finer mesh, with the empty bands raised by HSE06's shift. Tauc's line is fitted where α is 30,000 to 200,000 per cm, and no gap is given where it ends well below the cells' lowest transitions. The index is at 633 nm, from ε∞ in a finite field, with that spectrum's dispersion.", "check_against_measurements": {"summary": "Against measurements on dense films and bulk glasses of oxides and oxynitrides, this method's mean error, and its root-mean-square error in a change, were: density 1% low and 5% (45 cases); Young's modulus 18% low and 21% (29 cases); index 1% high and 3% (34 cases); dielectric constant κ 3% low and 37% (76 cases); Tauc gap 13% low and 23% (31 cases, and 1 with no value). Over amorphous materials of all sorts, they were 1% high and 2% for 50 bond lengths, and 1% high and 13% for 53 coordination numbers. No formation energy or thermal conductivity was compared.", "properties": {"density": {"bar": "met", "least_change_taken_as_resolved": "12%"}, "Young's modulus": {"bar": "missed, with an error in a change of 21% (23% among films), against a bar of 11% and 64% for predicting no change", "least_change_taken_as_resolved": "26%"}, "refractive index": {"bar": "missed, with an error in a change of 4.1% among films, against a bar of 3.5% and 19% for predicting no change", "least_change_taken_as_resolved": "7%"}, "dielectric constant κ": {"bar": "missed, with an error in a change of 37% (45% among films), against a bar of 15% and 90% for predicting no change", "least_change_taken_as_resolved": "57%"}, "Tauc gap": {"bar": "missed, with an error in a change of 23%, against a bar of 9% and 39% for predicting no change", "least_change_taken_as_resolved": "26%"}, "mean bond length": {"bar": "missed, with an error in a change of 2.7% among films, against a bar of 2% and 22% for predicting no change", "least_change_taken_as_resolved": "4%"}, "mean coordination number": {"bar": "missed, with an error in a change of 13% (15% among films), against a bar of 10% and 69% for predicting no change", "least_change_taken_as_resolved": "17%"}}}, "known_limit": "In the comparison with measurements, five of nine films with much La or Zr had a calculated κ of 1.6 to 1.8 times the measured one, though two of LaLuO₃ had a third too little. So a rise in κ that comes from adding either may not be real.", "atoms_in_the_cell": {"Hf": 7, "La": 16, "O": 66, "Zr": 14}, "density_g_per_cm3": 6.5, "youngs_modulus_gpa": 112.954, "mean_coordination": 6.514, "mean_bond_length_angstrom": 2.281, "formation_energy_ev_per_atom": -3.73, "static_dielectric_constant": 22.341, "refractive_index": 2.099, "tauc_gap_ev": 5.027, "bulk_modulus_gpa": 107.616, "shear_modulus_gpa": 42.622, "electronic_dielectric_constant": 4.267, "hse06_gap_between_levels_at_gamma_ev": 4.918, "failures": [], "structure_from_the_learned_potential": {"cubic_cell_side_angstrom": 11.423, "positions_angstrom": {"Hf": [[6.461, 7.454, 10.33], [9.951, 2.754, 2.363], [8.507, 3.9, 4.918], [3.129, 7.179, 7.503], [2.498, 5.895, 4.19], [3.423, 8.833, 10.053], [2.111, 3.917, 1.021]], "La": [[5.293, 3.806, 3.59], [10.194, 0.628, 6.392], [6.043, 5.509, 6.869], [11.315, 4.724, 6.364], [5.88, 9.218, 7.126], [2.391, 11.015, 6.228], [4.808, 0.759, 9.444], [8.902, 0.275, 10.501], [0.268, 2.662, 9.221], [1.861, 0.629, 0.432], [4.239, 4.419, 9.775], [7.367, 6.948, 3.318], [7.779, 4.273, 11.302], [9.296, 6.898, 8.276], [10.906, 10.556, 2.741], [0.347, 10.176, 9.048]], "O": [[4.77, 7.398, 6.421], [3.356, 9.173, 7.865], [4.191, 10.781, 1.643], [4.847, 11.42, 7.181], [10.029, 10.042, 0.541], [0.725, 4.25, 11.01], [1.94, 7.473, 9.322], [0.621, 0.584, 4.764], [5.327, 9.607, 10.162], [5.692, 5.657, 11.162], [10.408, 2.965, 4.419], [9.81, 9.408, 4.632], [3.24, 4.87, 2.473], [3.998, 4.99, 5.182], [3.093, 2.696, 11.174], [7.873, 2.952, 3.209], [2.868, 5.576, 0.018], [1.423, 10.128, 1.468], [6.761, 4.26, 8.988], [4.573, 7.215, 9.369], [8.918, 0.418, 3.53], [7.048, 7.535, 8.341], [8.295, 6.486, 10.651], [0.56, 9.471, 6.728], [1.669, 4.025, 4.897], [3.491, 7.36, 3.1], [7.038, 10.307, 2.48], [10.245, 2.734, 7.445], [0.463, 3.949, 2.354], [0.874, 0.62, 7.673], [9.523, 4.46, 1.358], [6.027, 0.679, 4.3], [1.199, 9.151, 3.86], [10.416, 6.907, 6.327], [2.635, 2.014, 2.416], [0.005, 0.709, 10.502], [3.181, 1.767, 4.983], [10.66, 7.968, 9.86], [6.923, 8.54, 4.948], [6.87, 5.096, 4.759], [3.752, 5.201, 7.714], [9.079, 2.798, 9.899], [9.294, 7.505, 2.096], [11.054, 5.39, 8.818], [0.548, 6.486, 3.798], [5.852, 5.549, 2.316], [6.908, 1.421, 8.395], [5.451, 3.076, 6.13], [6.67, 0.333, 0.202], [5.96, 7.891, 1.075], [3.393, 8.306, 0.599], [11.305, 6.808, 0.665], [1.563, 3.661, 7.519], [2.761, 10.761, 10.072], [8.754, 1.769, 1.051], [5.462, 1.919, 2.11], [7.575, 10.915, 6.26], [3.546, 10.44, 4.118], [8.095, 2.213, 6.101], [9.725, 10.938, 8.458], [8.542, 4.774, 6.872], [9.346, 5.484, 3.943], [0.028, 1.401, 2.197], [3.924, 2.48, 8.305], [7.722, 9.06, 10.973], [1.852, 6.876, 5.976]], "Zr": [[10.645, 5.887, 2.396], [1.187, 2.286, 3.878], [7.291, 1.038, 2.268], [0.654, 6.218, 10.326], [2.816, 9.253, 2.575], [3.282, 3.422, 6.519], [5.952, 9.943, 0.774], [4.189, 0.738, 3.293], [0.07, 8.221, 5.307], [6.256, 1.225, 6.335], [4.334, 6.467, 1.277], [8.216, 3.046, 8.111], [7.913, 10.212, 4.458], [9.518, 8.176, 0.16]]}}, "structure_relaxed_by_dft": {"cubic_cell_side_angstrom": 11.404, "positions_angstrom": {"Hf": [[6.441, 7.448, 10.306], [9.929, 2.763, 2.371], [8.501, 3.881, 4.928], [3.111, 7.158, 7.501], [2.522, 5.899, 4.192], [3.417, 8.801, 10.038], [2.105, 3.9, 1.032]], "La": [[5.301, 3.779, 3.598], [10.178, 0.636, 6.353], [6.032, 5.519, 6.839], [11.301, 4.736, 6.335], [5.848, 9.198, 7.097], [2.385, 10.976, 6.201], [4.768, 0.736, 9.411], [8.897, 0.293, 10.491], [0.265, 2.66, 9.188], [1.845, 0.626, 0.426], [4.22, 4.406, 9.756], [7.359, 6.908, 3.286], [7.737, 4.279, 11.319], [9.27, 6.873, 8.266], [10.905, 10.545, 2.751], [0.34, 10.15, 9.024]], "O": [[4.723, 7.388, 6.381], [3.347, 9.158, 7.862], [4.194, 10.769, 1.63], [4.81, 11.394, 7.148], [10.018, 10.037, 0.552], [0.72, 4.227, 10.994], [1.933, 7.455, 9.316], [0.623, 0.567, 4.732], [5.325, 9.554, 10.133], [5.66, 5.664, 11.127], [10.409, 2.928, 4.439], [9.818, 9.408, 4.647], [3.244, 4.864, 2.476], [4.001, 4.976, 5.177], [3.069, 2.684, 11.132], [7.866, 2.938, 3.215], [2.852, 5.559, 0.029], [1.442, 10.117, 1.496], [6.725, 4.264, 8.979], [4.559, 7.187, 9.326], [8.907, 0.409, 3.534], [7.032, 7.53, 8.321], [8.276, 6.495, 10.648], [0.572, 9.431, 6.739], [1.675, 4.026, 4.888], [3.538, 7.344, 3.119], [7.004, 10.302, 2.497], [10.211, 2.743, 7.422], [0.455, 3.958, 2.356], [0.889, 0.623, 7.64], [9.488, 4.478, 1.376], [5.994, 0.772, 4.268], [1.247, 9.127, 3.889], [10.373, 6.901, 6.309], [2.623, 2.04, 2.389], [11.404, 0.7, 10.478], [3.169, 1.783, 4.959], [10.638, 7.959, 9.843], [6.941, 8.486, 4.928], [6.88, 5.083, 4.739], [3.743, 5.19, 7.696], [9.034, 2.801, 9.895], [9.306, 7.523, 2.121], [11.028, 5.376, 8.801], [0.578, 6.479, 3.785], [5.898, 5.464, 2.252], [6.873, 1.408, 8.387], [5.454, 3.092, 6.142], [6.668, 0.331, 0.206], [5.957, 7.865, 1.087], [3.395, 8.27, 0.604], [11.298, 6.813, 0.666], [1.567, 3.687, 7.522], [2.735, 10.713, 10.068], [8.741, 1.79, 1.054], [5.446, 1.941, 2.064], [7.52, 10.89, 6.222], [3.575, 10.442, 4.111], [8.072, 2.198, 6.094], [9.699, 10.956, 8.433], [8.512, 4.765, 6.867], [9.383, 5.429, 3.952], [0.031, 1.412, 2.182], [3.898, 2.461, 8.281], [7.703, 9.056, 10.98], [1.828, 6.83, 5.985]], "Zr": [[10.647, 5.893, 2.397], [1.179, 2.291, 3.874], [7.27, 1.05, 2.259], [0.648, 6.198, 10.313], [2.843, 9.235, 2.588], [3.27, 3.416, 6.501], [5.964, 9.919, 0.771], [4.167, 0.76, 3.254], [0.074, 8.207, 5.299], [6.231, 1.223, 6.319], [4.331, 6.435, 1.288], [8.173, 3.038, 8.113], [7.916, 10.171, 4.439], [9.503, 8.172, 0.172]]}}, "run_times": ["melt and quench on the learned potential PET-MAD-S 1.6 (with VASP's single points, to correct its pressure), 6 runs (103 atoms): 6,460 to 9,721 s each on 4 vCPUs (AMD EPYC).", "r²SCAN+rVV10 relaxation in VASP, 6 runs (103 atoms): 462 to 1,492 s each on 16 vCPUs (AMD EPYC, Intel Xeon).", "r²SCAN response to a field in VASP, 4 runs (103 atoms): 4,055 to 5,670 s each on 16 vCPUs (AMD EPYC, Intel Xeon).", "r²SCAN+rVV10 force constants in VASP, 4 runs (103 atoms): 994 to 3,638 s each on 16 vCPUs (AMD EPYC, Intel Xeon).", "r²SCAN+rVV10 elastic constants in VASP, 6 runs (103 atoms): 1,569 to 6,300 s each on 16 vCPUs (AMD EPYC, Intel Xeon).", "HSE06 levels in VASP, 4 runs (103 atoms): 456 to 866 s each on 16 vCPUs (AMD EPYC, Intel Xeon).", "r²SCAN optical spectrum in VASP, 4 runs (103 atoms): 1,088 to 2,100 s each on 16 vCPUs (AMD EPYC).", "a step, with no result: 3,537 s on 16 vCPUs (Intel Xeon)."]}